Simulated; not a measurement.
{"formula": "In5Bi2Te", "space_group": "Cm", "property": "surface energy and work function", "of": {"face": "(1 1 0)", "terminations": ["In, with In at 0.10 Å beneath it as cut", "InBi, with InTe at 1.32 Å beneath it as cut"]}, "method": {"name": "r²SCAN+rVV10 on a slab", "program": "dft"}, "notes": ["The slab's two sides differ, so its energy and stress are their means, and any pair of numbers is in the order of the terminations.", "The slab is bare and stoichiometric. A learned potential (PET-OMat) chose its cut and starting positions, from which r²SCAN+rVV10 relaxed it, with its middle held.", "The values leave out spin–orbit coupling."], "caution": "Some of these results are doubtful; see the notes after them.", "values": {"mean_surface_energy_J_per_m2": null, "work_function_eV": null}, "structure": {"cell": {"a": 6.726, "b": 12.148, "c": 6.58, "beta": 120.36}, "sites": [["In", "2a", 0, 0, 0], ["In", "2a", 0.0185, 0, 0.503], ["In", "2a", 0.5094, 0, 0.9249], ["In", "4b", 0.0085, 0.2434, 0.3708], ["Bi", "4b", 0.0087, 0.2471, 0.8775], ["Te", "2a", 0.5139, 0, 0.3897]], "relaxed_in": "r²SCAN+rVV10", "starting_structure": "a calculated one from the Alexandria database", "slab": {"atoms": 24, "thickness_A": 15.7, "surface_cell": {"a": 6.58, "b": 6.94, "gamma": 104.2}}}, "ground_state": {"method": "r²SCAN+rVV10", "program": "dft", "energy_above_hull_meV_per_atom": 45, "magnetic_order": "none"}, "notes_on_the_results": {"notes": ["More than 3.5 Å below the face, neighbouring atoms move 0.7 Å against each other as the slab relaxes, so it may no longer be a piece of this crystal. So its figures are unreliable, and none is given as a value.", "The cut breaks 6.8 In–Bi (3.12 to 3.33 Å), 6.8 In–In (3.07 to 3.37 Å), 2.3 Bi–Bi (3.36 Å) and 2.3 In–Te (3.08 Å) bonds per nm², besides 2.3 In–In (3.61 Å) and 2.3 In–Te (3.68 Å) contacts, for the two new faces together.", "The remaining notes are on the crystal's structure and ground state.", "The crystal's relaxation moved far from the starting structure."], "on_the_method": {"known_error": "None applies, since it gives no value."}}, "run_times": {"this_property": ["The learned potential PET-OMat, first guess at the structure, which DFT may not use (8 atoms): 9 s on 4 vCPUs (Intel Xeon).", "The learned potential PET-OMat, screening and relaxations of candidate slabs, 3 runs (at most 112 atoms): from 59 s (1 face) to 4.8 min (14 faces) on 16 vCPUs, summing to 6.8 min.", "r²SCAN+rVV10 relaxation in a fixed cell, 6 runs (cell with vacuum): from 57 s (24 atoms, 36 k-points, 6 steps) to 3.5 min (48 atoms, 24 k-points, 10 steps) on 16 vCPUs, summing to 16 min.", "r²SCAN+rVV10 relaxation in a fixed cell (48 atoms, 24 k-points, cell with vacuum, 10 steps): 14 s on one H100 GPU.", "r²SCAN+rVV10 single point, 4 runs: from 46 s (8 atoms, 972 k-points) to 8.3 min (16 atoms, 468 k-points) on 4 vCPUs, summing to 14 min.", "r²SCAN+rVV10 single point (48 atoms, 40 k-points, cell with vacuum): 11 s on one H100 GPU.", "r²SCAN+rVV10 single point, 8 runs: from 41 s (24 atoms, 81 k-points, cell with vacuum) to 5.3 min (48 atoms, 36 k-points, cell with vacuum) on 16 vCPUs, summing to 22 min.", "Together these used 13 vCPU-hours and 25 s of an H100.", "These runs were for 7 cuts of its faces together."]}}